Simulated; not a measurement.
{"formula": "Mn2TiSi", "space_group": "P4/mmm", "property": "magnetic moments under pressure", "method": {"name": "r²SCAN, from cells of slightly less and more volume with the shape and atoms relaxed, at 0 K", "program": "dft", "known_error": "In our tests of r²SCAN on three strongly magnetic metals, the net moment's fall with pressure was within 12% of the measured one in two of them, but three times too small in YFe₂, and in 29 crystals whose d ln m/d ln V was 1 or more, another meta-GGA found no magnetic order in half, and typically differed by a factor of two in the rest."}, "notes": ["r²SCAN can give V, Cr or Mn moments that are too large, or that the real metal lacks, and may then make it far too soft. In one test, on ten metals in which a third or more of the atoms were of those elements and had at least 1 μB, three bulk moduli were 24 to 43% below the measured ones, and the rest within 18%.", "The remaining notes are on the crystal's structure and ground state.", "r²SCAN can give a metal moments that are too large, or that the real one lacks, and can choose the wrong order."], "caution": "Some of these results are doubtful; see the notes after them.", "values": {"log_moment_slope_with_log_volume": 2.41, "hydrostatic_bulk_modulus_GPa": 121}, "structure": {"cell": {"a": 3.913, "c": 3.292}, "sites": [["Mn", "2e", 0, 0.5, 0.5], ["Ti", "1a", 0, 0, 0], ["Si", "1c", 0.5, 0.5, 0]], "relaxed_in": "r²SCAN", "starting_structure": "a calculated one from the Open Quantum Materials Database"}, "ground_state": {"method": "r²SCAN", "program": "dft", "energy_above_hull_meV_per_atom": 121, "magnetic_order": "ferrimagnetic"}, "notes_on_the_results": {"notes": ["With 2% less and more volume (steps of 0.02 in ln V), and the shape and atoms relaxed, in the same magnetic order, the pressure changes by +2.56 and −2.30 GPa, which is a bulk modulus of 121 GPa. Each 1% of volume changes a by 0.15% and c by 0.69%.", "The integral of the spin density's size, which is 1.40 μB per atom, changes by −4.84% when squeezed and by +4.80% when stretched, so d ln m/d ln V is 2.41. The net moment changes by −0.160 and +0.165 μB per formula unit.", "Its elastic constants give a hydrostatic bulk modulus of 115 GPa instead, so the modulus and any slopes are rough.", "The remaining notes are on the crystal's structure and ground state.", "Another structure of this formula, one from the Materials Project in space group Fm-3m, lies 31 meV per atom below the crystal."]}, "run_times": {"this_property": ["r²SCAN relaxation in a fixed cell, 5 runs (4 atoms, 4,032 k-points, spin-polarised, 1 step): 5 to 14 s each on 16 vCPUs, summing to 40 s."]}}